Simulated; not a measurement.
{"formula": "C18H26Mo4N6O14", "space_group": "P-1", "property": "magnetic ground state among collinear orders", "method": {"name": "r²SCAN+rVV10", "program": "dft", "known_error": "On insulators without a U in our tests, it told rightly whether a magnet has a net moment or is an antiferromagnet in 124 of 135, missed measured ordered moments by 0.4 μB on average, and gave an order to 9 of 22 that really have none. Its competing phases and elements may have used any of our builds. Put on one zero, their energies agreed within 0.13 meV per atom in nine of ten, but about one magnetic run in fifty ended in another state."}, "notes": ["The gap in r²SCAN+rVV10 is typically 20 to 30% too narrow, by our tests."], "structure": {"cell": {"a": 7.285, "b": 7.391, "c": 11.602, "alpha": 85.22, "beta": 87.48, "gamma": 90.04}, "sites": [["N", "2i", 0.1645, 0.1865, 0.2947], ["N", "2i", 0.1854, 0.2835, 0.113], ["N", "2i", 0.283, 0.3996, 0.172], ["H", "2i", 0.0114, 0.1396, 0.6858], ["H", "2i", 0.0309, 0.0459, 0.1646], ["H", "2i", 0.0775, 0.6068, 0.5947], ["H", "2i", 0.1314, 0.6249, 0.4444], ["H", "2i", 0.1895, 0.2724, 0.5179], ["H", "2i", 0.2021, 0.8542, 0.7188], ["H", "2i", 0.3299, 0.0363, 0.6501], ["H", "2i", 0.3371, 0.4009, 0.3499], ["H", "2i", 0.3278, 0.881, 0.3522], ["H", "2i", 0.3182, 0.4347, 0.6804], ["H", "2i", 0.3841, 0.7468, 0.5515], ["H", "2i", 0.407, 0.0501, 0.4371], ["H", "2i", 0.51, 0.6791, 0.2979], ["Mo", "2i", 0.1293, 0.3588, 0.9194], ["Mo", "2i", 0.374, 0.6749, 0.0486], ["C", "2i", 0.0439, 0.0542, 0.6148], ["C", "2i", 0.0728, 0.1845, 0.5039], ["C", "2i", 0.1002, 0.7034, 0.5188], ["C", "2i", 0.1162, 0.1558, 0.187], ["C", "2i", 0.122, 0.0684, 0.4027], ["C", "2i", 0.2174, 0.9425, 0.6385], ["C", "2i", 0.2615, 0.8292, 0.5364], ["C", "2i", 0.2702, 0.3391, 0.2816], ["C", "2i", 0.2939, 0.9563, 0.4271], ["O", "2i", 0.1033, 0.4677, 0.7848], ["O", "2i", 0.1182, 0.6239, 0.0134], ["O", "2i", 0.1449, 0.1361, 0.8965], ["O", "2i", 0.3532, 0.7862, 0.1714], ["O", "2i", 0.384, 0.4372, 0.9354], ["O", "2i", 0.4227, 0.8363, 0.9403], ["O", "2i", 0.4299, 0.3944, 0.6419]], "relaxed_in": "r²SCAN+rVV10", "starting_structure": "a measured one from the Crystallography Open Database"}, "values": {"magnetic_order": "none", "kind_of_order_is_decided_in_this_method": true, "net_moment_μB_per_formula_unit": 0.0}, "ground_state": {"method": "r²SCAN+rVV10", "program": "dft", "energy_above_hull_meV_per_atom": 167}, "notes_on_the_results": {"notes": ["No moments survive from a start with parallel spins."]}}